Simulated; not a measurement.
{"formula": "La6Bi2PTe3", "space_group": "C2/m", "property": "relaxed structure and formation energy", "method": {"name": "r²SCAN+rVV10", "program": "dft"}, "notes": ["A learned potential took the relaxation's first steps, and DFT finished it. No distortion of lower symmetry was looked for, except any that an order of spins or orbitals brings, so the crystal may be unstable against one.", "The values with spin–orbit coupling rest on a further run, with no atom moved. All the others leave it out.", "The hull is built from a list of measured and predicted phases of these elements, in the same method. Most of those were relaxed by a learned potential and then loosely by DFT, which in a few left the potential's cell as it was.", "Without spin–orbit coupling, which lowers free atoms of Tl, Pb, Bi and Po, the cohesive energy is too high.", "The states at the Fermi level are averaged over about 0.1 eV.", "A label such as La1 counts that element's sites, in the structure's order.", "The formation energy is relative to double hcp La, rhombohedral Bi, black P (measured enthalpies usually start from red P or else from white P, which lies higher) and trigonal Te.", "Our list of phases has no other structure of this formula, so none was compared."], "structure": {"cell": {"a": 19.913, "b": 4.537, "c": 9.177, "beta": 103.36}, "sites": [["La", "4i", 0.1533, 0, 0.0774], ["La", "4i", 0.1659, 0, 0.5835], ["La", "4i", 0.4986, 0, 0.2203], ["Bi", "4i", 0.3338, 0, 0.666], ["P", "2a", 0, 0, 0], ["Te", "2c", 0, 0, 0.5], ["Te", "4i", 0.3289, 0, 0.1632]], "relaxed_in": "r²SCAN+rVV10", "before_relaxation": {"source": "a calculated one from the Alexandria database", "space_group": "C2/m", "cell": {"a": 19.999, "b": 4.548, "c": 9.217, "beta": 103.33}, "sites": [["La", "4i", 0.1527, 0, 0.0763], ["La", "4i", 0.1653, 0, 0.584], ["La", "4i", 0.4984, 0, 0.2195], ["Bi", "4i", 0.3337, 0, 0.6662], ["P", "2a", 0, 0, 0], ["Te", "2c", 0, 0, 0.5], ["Te", "4i", 0.3289, 0, 0.1631]]}}, "values": {"formation_energy_eV_per_atom": -1.685, "energy_above_hull_meV_per_atom": 18, "cohesive_energy_eV_per_atom": 5.15, "band_gap_eV": 0.0, "states_at_fermi_level_per_eV_per_atom": 0.41, "unenhanced_sommerfeld_coefficient_mJ_per_K2_per_mol_of_atoms": 0.96, "density_g_per_cm3": 6.86, "volume_Å3_per_atom": 33.61, "magnetic_order": "none", "formation_energy_with_spin_orbit_eV_per_atom": -1.677, "band_gap_with_spin_orbit_eV": 0.0, "states_at_fermi_level_with_spin_orbit_per_eV_per_atom": 0.41, "dimensions_of_bonding": 3, "is_polar": false, "nearest_neighbours_Å": {"La–P": 2.97, "La–Te": 3.21, "La–Bi": 3.22}, "neighbours": {"La1": "1 P at 2.97 Å, 2 Bi at 3.24 Å and 3 Te (2 at 3.24 and 1 at 3.40 Å) [LaPTe₃, with angles of 84, 89, 96 and 180°]", "La2": "3 Te (1 at 3.21 and 2 at 3.23 Å) and 3 Bi (2 at 3.22 and 1 at 3.25 Å)", "La3": "2 P at 3.04 Å, 1 Bi at 3.26 Å and 3 Te (1 at 3.30 and 2 at 3.42 Å)", "Bi": "6 La at 3.22 to 3.26 Å [octahedron, angles 82 to 94°]", "P": "6 La (2 at 2.97 and 4 at 3.04 Å) [PLa₆ octahedron, angles 84 to 96°]", "Te1": "6 La (2 at 3.21 and 4 at 3.42 Å) [TeLa₆ octahedron, angles 83 to 97°]", "Te2": "6 La at 3.23 to 3.40 Å [TeLa₆ octahedron, angles 81 to 96°]"}, "lowest_mixture_of_other_formulas": [{"formula": "La2BiTe", "space_group": "I4_1/amd", "share_of_atoms": 0.667, "formation_energy_eV_per_atom": -1.598, "structure_is_from": "Alexandria"}, {"formula": "La2PTe", "space_group": "R-3m", "share_of_atoms": 0.333, "formation_energy_eV_per_atom": -1.913, "structure_is_from": "Alexandria"}], "energy_above_that_mixture_meV_per_atom": 18}, "notes_on_the_results": {"notes": ["Through its 1 P and 3 Te, La1 shares edges with 5 La, and corners with 10 La (La–P/Te–La 89 to 180°). Through its 3 Te, La2 shares edges with 3 La, and corners with 9 La (La–Te–La 89 to 180°). Through its 2 P and 3 Te, La3 shares edges with 8 La, and corners with 9 La (La–P/Te–La 90 to 180°). That count leaves out Bi.", "No lower state came from starting with parallel or opposed spins."], "on_the_method": {"known_error": "On compounds with a large volume per atom in our tests, it missed measured formation enthalpies by 0.06 eV per atom and volumes by 1.7% on average. Its competing phases and elements may have used any of our builds. Put on one zero, their energies agreed within 0.13 meV per atom in nine of ten, but about one magnetic run in fifty ended in another state."}}, "run_times": {"relaxation_and_ground_state": ["The learned potential PET-MAD, first guess at the structure, which DFT may not use (12 atoms): 11 s on 4 vCPUs (AMD EPYC).", "r²SCAN+rVV10 single point (12 atoms, 24 k-points, spin-polarised): 29 s on 4 vCPUs (AMD EPYC).", "r²SCAN+rVV10 single point, 11 runs: from 10 s (12 atoms, 96 k-points, light settings) to 27 s (24 atoms, 48 k-points, spin-polarised, light settings) on 16 vCPUs (AMD EPYC), summing to 3.5 min.", "r²SCAN+rVV10 relaxation (12 atoms, 96 k-points, 6 steps): 24 s on 16 vCPUs (AMD EPYC).", "r²SCAN+rVV10 single point with band energies (12 atoms, 135 k-points, bands at 178 k-points): 27 s on 16 vCPUs (AMD EPYC).", "r²SCAN+rVV10 single point with density of states (12 atoms, 80 k-points, 640-point k-mesh for the density of states): 29 s on 16 vCPUs (AMD EPYC).", "r²SCAN+rVV10+SOC single point with density of states (12 atoms, 80 k-points, 640-point k-mesh for the density of states): 2.0 min on 16 vCPUs (AMD EPYC).", "Together these used 1.9 vCPU-hours."]}}